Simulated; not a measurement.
{"formula": "Tl2BeSnTe4", "space_group": "I-42m", "property": "relaxed structure and formation energy", "method": {"name": "r²SCAN+rVV10", "program": "our DFT code"}, "notes": ["A learned potential took the relaxation's first steps, and DFT finished it. No distortion of lower symmetry was looked for, except any that an order of spins or orbitals brings, so the crystal may be unstable against one.", "The values with spin–orbit coupling rest on a further run, with no atom moved. All the others leave it out. In our tests on six compounds, our DFT code and VASP differed by 0.01 eV per atom on average in the coupling's effect on the formation energy.", "The hull is built from a list of measured and predicted phases of these elements, in the same method. Most of those were relaxed by a learned potential and then loosely by DFT, which in a few left the potential's cell as it was.", "Without spin–orbit coupling, which lowers free atoms of Tl, Pb, Bi and Po, the cohesive energy is too high.", "Our list of phases has no other structure of this formula, so none was compared.", "Without spin–orbit coupling, a narrow gap in r²SCAN+rVV10 of a compound of Sb, Te, Hg or Tl can be too wide as well as too narrow.", "With spin–orbit coupling a gap in r²SCAN+rVV10 is usually too narrow, so it needn't be nearer the real one than the gap without."], "values": {"formation_energy_eV_per_atom": -0.325, "energy_above_hull_meV_per_atom": 28, "cohesive_energy_eV_per_atom": 3.08, "band_gap_eV": 0.77, "gap_is_direct": false, "least_direct_gap_eV": 0.81, "density_g_per_cm3": 7.08, "volume_Å3_per_atom": 30.7, "magnetic_order": "none", "formation_energy_with_spin_orbit_eV_per_atom": -0.287, "band_gap_with_spin_orbit_eV": 0.58, "least_direct_gap_with_spin_orbit_eV": 0.63, "dimensions_of_bonding": 3, "is_polar": false, "nearest_neighbours_Å": {"Be–Te": 2.52, "Sn–Te": 2.76, "Tl–Tl": 3.4}, "neighbours": {"Tl": "2 Tl at 3.40 Å and 8 Te (4 at 3.50 and 4 at 3.69 Å)", "Be": "4 Te at 2.52 Å [BeTe₄ tetrahedron]", "Sn": "4 Te at 2.76 Å [SnTe₄ tetrahedron, angles 94 to 118°]", "Te": "1 Be at 2.52 Å, 1 Sn at 2.76 Å and 4 Tl (2 at 3.50 and 2 at 3.69 Å)"}, "shortest_distances_of_other_pairs_Å": {"Be–Sn": 3.4}, "lowest_mixture_of_other_formulas": [{"formula": "Tl2SnTe3", "space_group": "Pnma", "share_of_atoms": 0.75, "formation_energy_eV_per_atom": -0.316, "structure_is_from": "the Materials Project"}, {"formula": "BeTe", "space_group": "F-43m", "share_of_atoms": 0.25, "formation_energy_eV_per_atom": -0.461, "structure_is_from": "the Materials Project"}], "energy_above_that_mixture_meV_per_atom": 28}, "structure": {"cell": {"a": 8.495, "c": 6.807}, "sites": [["Tl", "4c", 0, 0.5, 0], ["Be", "2a", 0, 0, 0], ["Sn", "2b", 0, 0, 0.5], ["Te", "8i", 0.1677, 0.1677, 0.222]], "relaxed_in": "r²SCAN+rVV10", "before_relaxation": {"source": "a calculated one, made by putting other elements into a structure from the Materials Project or the Crystallography Open Database and relaxing it with the learned potential PET-OMat", "space_group": "I-42m", "cell": {"a": 8.655, "c": 6.931}, "sites": [["Tl", "4c", 0, 0.5, 0], ["Be", "2a", 0, 0, 0], ["Sn", "2b", 0, 0, 0.5], ["Te", "8i", 0.1644, 0.1644, 0.2196]]}}, "notes_on_the_results": {"notes": ["Through its 8 Te, Tl shares faces with 2 Tl, edges with 4 Tl, 2 Be and 2 Sn, and corners with 8 Tl, 4 Be and 4 Sn. Through its 4 Te, Be shares edges with 4 Tl and 2 Sn, and corners with 8 Tl. Through its 4 Te, Sn shares edges with 4 Tl and 2 Be, and corners with 8 Tl.", "The formation energy is relative to hcp Tl, hcp Be, grey Sn and trigonal Te.", "No moments survive from a start with parallel spins.", "The band gap is indirect, from the zone-boundary point k = (1, 0, 0) to a point near k = (0.5, 0.5, 0.25). The least direct gap lies at a point near k = (1, 0, 0.13). Here k is in the reciprocal axes of the conventional cell.", "Spin–orbit coupling changes the gap by at most a third, and on average narrows the direct gaps by under a third of the least one, so the bands are taken not to be inverted by it."], "on_the_method": {"known_error": "On compounds with a large volume per atom in our tests, it missed measured formation enthalpies by 0.06 eV per atom and volumes by 1.7% on average. Its competing phases and elements may have used any of our builds. Put on one zero, their energies agreed within 0.13 meV per atom in nine of ten, but about one magnetic run in fifty ended in another state."}}, "run_times": {"relaxation_and_ground_state": ["Our DFT code, r²SCAN+rVV10 single point, 2 runs (8 atoms): 5 s (45 k-points) and 11 s (32 k-points, spin-polarised) on 4 vCPUs (Intel Xeon 6975P-C).", "Our DFT code, r²SCAN+rVV10 relaxation, 2 runs (8 atoms): 24 s (96 k-points, 6 steps) and 38 s (192 k-points, 4 steps) on 4 vCPUs (Intel Xeon).", "Our DFT code, r²SCAN+rVV10 single point with band energies, 4 runs (8 atoms, 96 k-points): from 12 s (bands at 16 k-points) to 27 s (bands at 59 k-points) on 4 vCPUs, summing to 66 s.", "Our DFT code, r²SCAN+rVV10+SOC single point with band energies, 2 runs (8 atoms, 45 k-points): 18 s (bands at 11 k-points) and 50 s (with a search for the band edges over many further k-points) on 4 vCPUs.", "Together these used 14 vCPU-minutes."]}}